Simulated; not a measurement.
{"material": "amorphous MgAl₂O₄", "defect": "Ti in place of Mg", "method": "These results are calculated by density functional theory, in the hybrid HSE06 unless a key names another functional. The film is modelled by 6 periodic cells, with no surface, which were chosen from 8 for a low energy and a wide gap. First the learned potential PET-MAD-S 1.6 quenched them from the melt at about 60 K/ps, with springs to keep hot anions from pairing. r²SCAN then aged each by keeping whichever of over 100 local disturbances lowered it, and r²SCAN+rVV10 relaxed it to zero stress. Plain r²SCAN then relaxed its atoms once more. Each site is a random Mg atom of a cell. The film only relaxes about the defect, and isn't melted or annealed with it, so an impurity that was there during growth may be bonded otherwise. Our plane-wave PAW DFT code relaxed each charge at fixed volume and spin, first in r²SCAN (500 eV) from distorted starts and from the neighbouring charges' structures, and then in HSE06 (450 eV) from the best of those, at the k-point (¼, ¼, ¼), with Γ too for the band edges. Spin–orbit coupling and zero-point motion are left out. Charged cells have Kumagai and Oba's correction, and vertical levels that of Gake et al., both in our own code, with the film's dielectric constants from perturbation theory in r²SCAN, at Γ in one to three of its cells.", "known_error": "In our tests, mostly on vacancies, H and main-group guests in oxides and nitrides, a site's thermodynamic level in HSE06 moved by 0.05 eV in VASP at the same structures (root mean square), by 0.2 in a cell four times as large, and by 0.2 with 60% more starts, which moved a mean of six sites by 0.1. Most hardly moved, and a few by 1 eV or more. Those starts moved HSE06's vertical levels by 0.4 eV, and formation energies in both HSE06 and r²SCAN by 0.2, apart from two sites in Si₃N₄. Where we compared them, HSE06's gaps of such cells lay from about 1.5 eV under measured ones (SiO₂ and AlN) to about 1 over (Nb₂O₅), so whether a level near an edge is in a real film's gap isn't settled.", "check_against_measurements": "In HSE06, eleven vertical levels in amorphous oxides were 0.9 eV from measured absorption, photoemission and detrapping energies (root mean square), which misses our bar of 0.6, though an absorption also has the attraction that these leave out. The error in a change was 1.2 eV, against 2.1 for predicting none. HSE06's thermodynamic levels in two silicate glasses failed against redox potentials in melts: under 80% of pairs were in order, and changes were worse than predicting none. A melt compensates each charge and these cells don't, and the errors follow the defect's charge, by about 1 eV for each unit.", "definitions": "A level is the Fermi level at which two relaxed charges are equal in energy, whatever barrier lies between them. A vertical level keeps the atoms of its first charge, and has no attraction between electron and hole. Each method's edges are its own highest filled and lowest empty levels of the same cell with nothing added. They can be tail states, and they and the film's own traps can lie on the miscoordinated atoms that a fast quench leaves. U is the level at which a charge gains an electron less that at which it loses one. It is given only at sites where every carrier is on or beside the defect, and the spin on the Ti changes in both steps with no bond between anions made or broken, so its mean needn't be the difference of the mean levels. A carrier counts as spread if under about half of it lies in a sphere of 15 atoms' volume. So small a cell can't hold a shallow, hydrogen-like state. A state with no unpaired electron is spin-restricted. Each method has its own state of each charge, which is the lowest that it found, except that one with a spread carrier has to be 0.7 eV lower to count, and one with a carrier trapped elsewhere 0.5 eV. Charges that weren't tried can be lower, as the film itself can trap further carriers. A bond is any contact within 0.45 Å of the covalent radii's sum that no third atom bridges at over 80°. Formation energies have the Fermi level at the method's own valence edge, and exchange atoms with ω-Ti and hcp Mg. They leave out what the glass itself gained, where undoing the defect shows a gain. If the Ti held all the change, its formal valence would be the charge plus 2. An atom's spin or share is that in its Voronoi cell.", "charges_tried": ["+2", "+1", "0", "−1"], "site": "4 of 6", "place_angstrom": [5.02, 8.3, 9.54], "bonds_of_the_Mg_that_was_there_in_r2scan": "O at 1.98, O at 2.00, O at 2.06, O at 2.07, O at 2.09 Å", "the_host_cells_atoms_by_number_of_bonds_in_r2scan": {"Al": {"4": 17, "5": 12, "6": 1}, "Mg": {"4": 2, "5": 10, "6": 3}, "O": {"3": 31, "4": 28, "5": 1}}, "structure_before_relaxing_made_from_the_r2scan_host": {"lattice_angstrom": [[10.444, 0.222, -0.094], [0.224, 10.214, -0.147], [-0.093, -0.145, 10.696]], "positions_angstrom": {"Al1": [1.56, 7.45, 5.1], "Al2": [9.04, 6.85, 1.68], "Al3": [9.81, 1.46, 1.77], "Al4": [3.2, 3.42, 0.84], "Al5": [8.44, 3.86, 2.87], "Al6": [8.09, 1.88, 8.45], "Al7": [9.81, 1.36, 4.62], "Al8": [7.35, 6.23, 4.12], "Al9": [9.14, 6.56, 6.67], "Al10": [1.12, 4.91, 5.64], "Al11": [6.88, 1.6, 2.47], "Al12": [9.56, 4.02, 7.74], "Al13": [4.34, 8.57, 5.95], "Al14": [4.89, 1.39, 5.29], "Al15": [9.99, 6.61, 9.59], "Al16": [1.63, 2.19, 6.66], "Al17": [5.8, 3.65, 0.7], "Al18": [0.41, 9.26, 9.66], "Al19": [5.21, 4.76, 3.37], "Al20": [2.48, 5.48, 3.13], "Al21": [4.63, 5.59, 9.39], "Al22": [2.87, 0.14, 8.32], "Al23": [5.43, 0.89, 10.17], "Al24": [9.54, 8.55, 4.09], "Al25": [2.09, 7.3, 8.08], "Al26": [6.61, 6.91, 7.16], "Al27": [8.11, 9.04, 8.88], "Al28": [4.19, 0.54, 2.51], "Al29": [6.11, 6.61, 1.08], "Al30": [0.45, 1.93, 9.69], "Mg31": [7.06, 9.34, 1.25], "Mg32": [1.3, 8.36, 2.09], "Mg33": [10.09, 9.68, 6.64], "Mg34": [7.19, 3.07, 5.45], "Mg35": [2.17, 4.36, 9.06], "Mg36": [2.09, 2.47, 3.36], "Mg37": [4.05, 5.4, 6.24], "Mg38": [6.93, 9.64, 4.4], "Mg39": [0.44, 4.18, 1.06], "Mg40": [4.25, 7.99, 2.67], "Mg41": [4.82, 2.73, 8.03], "Mg42": [2.34, 0.21, 0.55], "Mg43": [2.3, 10.03, 4.06], "Mg44": [2.82, 6.97, 0.18], "O45": [9.09, 5.72, 8.35], "O46": [3.42, 5.05, -0.1], "O47": [1.19, 6.08, 9.14], "O48": [3.03, 9.58, 2.22], "O49": [10.14, 7.71, 5.7], "O50": [7.15, 3.19, 1.75], "O51": [6.05, 5.21, 0.01], "O52": [2.13, 6.29, 6.5], "O53": [0.07, 0.75, 0.32], "O54": [0.87, 3.11, 7.97], "O55": [8.77, 2.72, 4.21], "O56": [1.8, 3.33, 5.32], "O57": [7.84, 7.93, 4.11], "O58": [1.18, 5.92, 4.21], "O59": [5.8, 6.38, 2.85], "O60": [5.37, 2.8, 6.18], "O61": [1.35, 0.5, 9.12], "O62": [10.02, 5.01, 6.24], "O63": [6.7, 9.49, 9.87], "O64": [6.29, 1.48, 4.11], "O65": [3.06, 1.74, 1.6], "O66": [0.76, 8.47, 8.05], "O67": [2.63, 6.87, 2.15], "O68": [5.97, 6.66, 8.73], "O69": [1.65, 8.66, 0.1], "O70": [5.64, 9.43, 2.85], "O71": [3.16, 1.57, 7.33], "O72": [8.26, 0.61, 2.05], "O73": [6.42, 1.73, 8.91], "O74": [8.63, 5.62, 2.92], "O75": [0.89, 8.78, 4.16], "O76": [5.43, 9.94, 5.75], "O77": [9.87, 8.18, 2.36], "O78": [3.94, -0.04, 9.73], "O79": [4.83, 7.7, 0.66], "O80": [3.22, 8.86, 7.28], "O81": [6.76, 4.44, 4.1], "O82": [4.64, 3.85, 2.01], "O83": [7.59, 6.01, 5.95], "O84": [9.02, 10.15, 4.85], "O85": [0.5, 1.07, 3.29], "O86": [0.56, 0.92, 6.05], "O87": [10.03, 6.04, 0.49], "O88": [8.81, 0.24, 8.41], "O89": [9.7, 3.21, 1.79], "O90": [2.01, 4.08, 2.23], "O91": [7.96, 8.05, 7.43], "O92": [8.31, 2.92, 7.04], "O93": [5.66, 0.99, 1.31], "O94": [7.58, 7.48, 1.01], "O95": [4.03, 4.53, 8.05], "O96": [3.52, 1.23, 4.17], "O97": [3.22, 8.22, 4.66], "O98": [5.18, 7.06, 6.16], "O99": [3.52, 7.06, 9.07], "O100": [1.53, 3.05, 10.5], "O101": [9.43, 8.31, 9.82], "O102": [4.6, 2.6, 10.32], "O103": [3.79, 5.1, 4.29], "O104": [9.31, 2.89, 9.31], "Ti105": [5.02, 8.3, 9.54]}}, "gap_in_hse06_ev": 5.07, "gap_in_r2scan_ev": 3.99, "levels": [{"charges": "+2/+1", "above_valence_edge_in_hse06_ev": 2.37, "below_conduction_edge_in_hse06_ev": 2.7, "above_valence_edge_in_r2scan_ev": 1.84}, {"charges": "+1/0", "above_valence_edge_in_hse06_ev": 4.45, "below_conduction_edge_in_hse06_ev": 0.62, "above_valence_edge_in_r2scan_ev": 3.56}, {"charges": "0/−1", "above_valence_edge_in_hse06_ev": 5.22, "below_conduction_edge_in_hse06_ev": -0.15, "above_valence_edge_in_r2scan_ev": 4.28, "notes_on_hse06": ["Here it lies above the conduction edge, so charge −1 is at best metastable."]}], "vertical_levels": [{"from_charge": "+2", "to_charge": "+1", "above_valence_edge_in_hse06_ev": 3.75, "below_conduction_edge_in_hse06_ev": 1.32}, {"from_charge": "+1", "to_charge": "+2", "above_valence_edge_in_hse06_ev": 1.04, "below_conduction_edge_in_hse06_ev": 4.03}, {"from_charge": "0", "to_charge": "+1", "above_valence_edge_in_hse06_ev": 3.05, "below_conduction_edge_in_hse06_ev": 2.02}], "u_by_charge_in_hse06_ev": {"+1": 2.08, "0": 0.78}, "states_in_hse06": [{"charge": "+2", "unpaired_electrons": 0, "lowest_of_the_charges_tried_at_fermi_levels": "below 2.37 eV", "formation_energy_in_r2scan_ev": -3.87, "correction_included_in_hse06_ev": 1.1, "bonds_of_the_added_Ti": "O at 1.87, O at 1.89, O at 1.98, O at 1.99, O at 2.03, O at 2.08 Å", "unpaired_electrons_tried_in_either_method": [0], "starts": {"HSE06": 1, "r²SCAN": 7}, "largest_force_ev_per_angstrom": 0.014, "relaxed_positions_of_atoms_that_moved_over_0.15_angstrom": {"Al13": [4.48, 8.64, 6.08], "Al22": [2.94, 0.2, 8.47], "Al25": [1.96, 7.06, 8.13], "Mg40": [4.31, 7.99, 2.51], "Mg42": [2.28, 0.21, 0.71], "Mg44": [2.54, 6.83, 0.19], "O47": [1.12, 5.97, 9.23], "O59": [5.78, 6.41, 2.71], "O63": [6.6, 9.38, 9.74], "O66": [1.02, 8.51, 8.0], "O68": [5.83, 6.84, 8.7], "O78": [3.88, -0.03, 10.01], "O79": [4.91, 7.77, 0.45], "O80": [4.06, 9.01, 7.75], "O97": [3.01, 8.45, 5.22], "Ti105": [4.9, 8.32, 9.41]}}, {"charge": "+1", "unpaired_electrons": 1, "carriers": "on or beside the defect", "lowest_of_the_charges_tried_at_fermi_levels": "above 2.37 eV and below 4.45 eV", "formation_energy_in_r2scan_ev": -2.03, "correction_included_in_hse06_ev": 0.32, "bonds_of_the_added_Ti": "O at 2.00, O at 2.00, O at 2.04, O at 2.04, O at 2.14, O at 2.16 Å", "atoms_with_most_spin": [{"atom": "Ti105", "spin": 0.89}], "unpaired_electrons_tried_in_either_method": [1], "starts": {"HSE06": 1, "r²SCAN": 8}, "largest_force_ev_per_angstrom": 0.021, "relaxed_positions_of_atoms_that_moved_over_0.15_angstrom": {"Al13": [4.48, 8.65, 6.07], "Al22": [2.94, 0.23, 8.47], "Al25": [1.93, 7.04, 8.14], "Mg40": [4.33, 8.01, 2.5], "O47": [1.08, 5.94, 9.21], "O66": [0.98, 8.48, 8.0], "O78": [3.85, 0.06, 10.0], "O79": [4.86, 7.7, 0.49], "O80": [4.01, 9.05, 7.7], "O97": [3.03, 8.43, 5.16], "Ti105": [4.89, 8.34, 9.35]}}, {"charge": "0", "unpaired_electrons": 2, "carriers": "on or beside the defect", "lowest_of_the_charges_tried_at_fermi_levels": "above 4.45 eV", "formation_energy_in_r2scan_ev": 1.53, "bonds_of_the_added_Ti": "O at 2.06, O at 2.17, O at 2.18, O at 2.19, O at 2.21, O at 2.26 Å", "atoms_with_most_spin": [{"atom": "Ti105", "spin": 1.63}], "other_minima": [{"uncorrected_energy_over_this_in_hse06_ev": 0.6, "unpaired_electrons": 0}], "unpaired_electrons_tried_in_either_method": [0, 2], "starts": {"HSE06": 2, "r²SCAN": 13}, "largest_force_ev_per_angstrom": 0.019, "relaxed_positions_of_atoms_that_moved_over_0.15_angstrom": {"Al25": [1.97, 7.12, 8.13], "O47": [1.08, 5.97, 9.15], "O68": [5.91, 6.5, 8.66], "O78": [3.87, 0.1, 9.88], "O80": [3.64, 8.96, 7.56], "O97": [3.12, 8.34, 4.92], "O99": [3.44, 6.92, 9.04], "Ti105": [4.91, 8.35, 9.21]}}, {"charge": "−1", "unpaired_electrons": 1, "carriers": "on or beside the defect", "formation_energy_in_r2scan_ev": 5.8, "correction_included_in_hse06_ev": 0.09, "bonds_of_the_added_Ti": "O at 2.06, O at 2.08, O at 2.14, O at 2.14, O at 2.20 Å", "atoms_with_most_spin": [{"atom": "Ti105", "spin": 1.03}], "other_minima": [{"uncorrected_energy_over_this_in_hse06_ev": 0.05, "unpaired_electrons": 3, "carriers": "some trapped elsewhere in the film"}], "unpaired_electrons_tried_in_either_method": [1, 3], "starts": {"HSE06": 2, "r²SCAN": 11}, "largest_force_ev_per_angstrom": 0.022, "relaxed_positions_of_atoms_that_moved_over_0.15_angstrom": {"Al26": [6.63, 7.15, 7.21], "Al27": [7.89, 8.99, 8.87], "Mg31": [7.23, 9.27, 1.34], "Mg33": [9.76, 9.35, 6.74], "O63": [6.73, 9.62, 10.16], "O68": [5.97, 6.4, 8.67], "O86": [0.73, 0.94, 5.9], "O91": [8.3, 7.98, 7.38], "O93": [5.59, 1.25, 1.38], "Ti105": [5.18, 8.26, 9.37]}}]}